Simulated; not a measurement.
{"formula": "Ba2LaReO6", "space_group": "Fm-3m", "property": "vacancy", "of": {"defect": "O vacancy", "charge": 0}, "method": {"name": "r²SCAN supercell, relaxed in a fixed cell", "program": "dft", "known_error": "In 25 pure metals the vacancy's energy was 0.3 eV from the measured one on average and up to 1.1 eV off, and O's in twelve oxides 0.8 eV and up to 1.9; no alloy or metallic compound was checked, and of magnetic compounds only two oxides, whose O vacancies were 0.3 and 0.9 eV too high."}, "notes": ["The values leave out spin–orbit coupling.", "The remaining notes are on the crystal's structure and ground state.", "A real form can lie above another if it is made at high pressure or temperature. DFT can also misrank two forms, as r²SCAN puts rutile above anatase, and hcp Co above bcc.", "Without a U, r²SCAN can turn an insulating oxide or halide with moments into a metal.", "The magnetic orders were compared without spin–orbit coupling, which is strong on Re, and can change which is lowest.", "r²SCAN can give a metal moments that are too large, or that the real one lacks, and can choose the wrong order."], "caution": "The crystal's structure or ground state is in some doubt; see the notes after the results.", "values": {"formation_energy_with_its_atom_put_in_its_element_eV": null, "element_as": null, "change_of_net_moment_muB": null}, "structure": {"cell": {"a": 8.617}, "sites": [["Ba", "8c", 0.25, 0.25, 0.25], ["La", "4a", 0, 0, 0], ["Re", "4b", 0.5, 0.5, 0.5], ["O", "24e", 0.2727, 0, 0]], "relaxed_in": "r²SCAN", "starting_structure": "a calculated one from the Materials Project"}, "ground_state": {"method": "r²SCAN", "program": "dft", "energy_above_hull_meV_per_atom": 41, "magnetic_order": "ferromagnetic", "kind_of_order_is_decided_in_this_method": false}, "notes_on_the_results": {"notes": ["Its energy isn't settled. The crystal itself has a lower form, into which the defect lets it relax. With the atom put back, the supercell of 60 atoms relaxes to 7 meV per atom under the crystal, or 0.43 eV in all. There O has moved furthest, by 0.35 Å, and to within 0.1 Å the space group is C2/m. In a metal, so small a gain may come from the sampling of k-points. In a supercell of 60 atoms that repeats every 10.6 Å, the calculation gave 5.18 eV for the vacancy, against O₂ molecules. The vacancy is set against the supercell relaxed without it, which lies 0.43 eV under the undistorted crystal. The cell's net moment changed by +2.00 μB. A lone vacancy's energy in this crystal may be very different, so nothing here counts as a value. A learned potential (PET-OMat) finds the crystal itself ready to distort, as DFT does, so DFT started from the undistorted crystal. Other minima weren't looked for, and one may be lower.", "The remaining notes are on the crystal's structure and ground state.", "Another structure of this formula, one built by analogy with a form of Ba₂ErReO₆, in space group C2/m, lies 11 meV per atom below the crystal.", "The magnetic order is undecided, since the lowest states are too close to rank with confidence.", "The Re ions lie on a symmetry axis and, by a rough count from the net moment, may have their d level partly filled. Uniform strains that split it led to no clearly lower state, but no run started from a Jahn–Teller distortion that alternates from ion to ion. So r²SCAN could have missed a gap that needs such a distortion, or an order of the orbitals or charges."]}, "run_times": {"this_property": ["The learned potential PET-OMat, relaxations of a supercell with a vacancy (59 atoms, 1 defect position): 79 s on 16 vCPUs (AMD EPYC).", "r²SCAN relaxation in a fixed cell, 2 runs (3×3×3 k-mesh, spin-polarised, 11 steps): 4.0 min (60 atoms) and 5.9 min (59 atoms) on 16 vCPUs (Intel Xeon).", "r²SCAN single point, 2 runs (10 atoms, spin-polarised): 23 s (162 k-points) and 1.9 min (1,080 k-points) on 4 vCPUs (Intel Xeon).", "r²SCAN single point, 2 runs (180 k-points, spin-polarised): 8.4 min (60 atoms) and 11 min (59 atoms) on 16 vCPUs (Intel Xeon).", "Together these used 8.4 vCPU-hours.", "Its runs, timed or not, include those on the perfect crystal, but not any shared ones behind its element's energy."]}}